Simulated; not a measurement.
{"formula": "PtF4", "space_group": "Fdd2", "property": "point defect", "of": {"defect": "O on F's site", "site": ["F", "16b", 0.1199, 0.0878, 0.2601]}, "method": {"name": "DD-RSH-CAM supercell at one k-point, with the atoms held where r²SCAN left them after a search in PBEsol, and corrected for its size", "program": "VASP 6.6.1, with our DFT code for the band gap and the permittivities, and pydefect 0.10.1 for the correction", "known_error": "Four deep acceptors' levels were 0.4 to 1.2 eV deeper than measured."}, "notes": ["Charges from +1 to −1 were calculated, in a supercell of 60 atoms whose images lie 9.6 Å apart. There, at one mean-value k-point, away from Γ, VASP relaxed nine defect structures with PBEsol, and then, with r²SCAN, the best at each charge that the defect held. A relaxation stops, often at its first step in the second functional, once it is predicted to gain under 4 meV more in the first or 8 meV in the second, and that gain is counted. One that runs out of steps may have up to 50 meV left. The size correction (after Kumagai and Oba) uses a static permittivity of 3.4 to 5.0 by axis. Of two sites it is on the one that is lowest at a charge of −1, by 1.42 eV in PBEsol. Its other charges were started only there, and on another site its levels may differ.", "Only the nearest neighbours are listed, so longer bonds may be left out.", "The remaining notes are on the crystal's structure and ground state.", "In our tests on compounds of Rh, Ir, Pd, Pt or Au with oxygen or a halogen, the gap in r²SCAN was typically 30 to 50% narrower than HSE06's, which may itself be too wide.", "With spin–orbit coupling a gap in r²SCAN is usually too narrow, so it needn't be nearer the real one than the gap without."], "caution": "Some of these results are doubtful; see the notes after them.", "values": {"host_band_gap_eV": 6.03, "transition_levels": [{"charges": "0/-1", "above_valence_band_eV": 4.62, "below_conduction_band_eV": 1.41}]}, "structure": {"cell": {"a": 9.289, "b": 9.564, "c": 5.739}, "sites": [["Pt", "8a", 0, 0, 0], ["F", "16b", 0.1181, 0.0858, 0.7768], ["F", "16b", 0.1199, 0.0878, 0.2601]], "relaxed_in": "r²SCAN", "starting_structure": "a measured one from the Crystallography Open Database"}, "ground_state": {"method": "r²SCAN", "program": "our DFT code", "energy_above_hull_meV_per_atom": 0, "magnetic_order": "none"}, "notes_on_the_results": {"notes": ["VASP then ran DD-RSH-CAM on three of the defect's structures and on the perfect cell, with the atoms held. Those are the states that were stable in r²SCAN or might become so, and the hybrid hasn't tested any other charge. The valence-band top is the perfect cell's highest level, moved by r²SCAN's step from its k-point to the true top, and the gap of 6.0 eV is DD-RSH-CAM's by our DFT code. These values leave out spin–orbit coupling, which narrows the ground state's gap by 0.13 eV. DD-RSH-CAM's share of exact exchange falls from 100% at short range to 28% at long range, which is the inverse of the crystal's electronic permittivity, and is half way between at 0.4 Å. Where a band edge is made of d levels whose shell isn't full, DD-RSH-CAM's gap can be far too wide: by 1 to 3 eV in the monoxides from MnO to NiO (Liu et al., 2020, J. Phys.: Condens. Matter 32, 015502). In our tests it is 0.7 eV too wide in TiO₂, whose shell is empty, and in LiCoO₂, whose cobalt has no moment, it is 6.5 eV where HSE06 gives 4.2.", "As the Fermi level rises through the gap, the defect's charge goes from 0 to −1. (0/−1) lies 4.62 eV above the valence-band top and 1.41 eV below the conduction-band bottom. No positive state was found to be stable in the gap (though the crossing (+1/0) lies only 0.50 eV inside the valence band).", "Counting from the valence-band top, the study from r²SCAN's energies, in HSE06's gap of 3.4 eV, has (+1/0) at 0.50 eV; (0/−1) at 2.71 eV. That puts (+1/0) 2.93 eV and (0/−1) 0.72 eV below HSE06's conduction-band bottom.", "At a charge of −1, it has 2 Pt at 1.92 to 1.96 Å, where F had 2 Pt at 1.97 to 2.04 Å. At a charge of 0, with one unpaired electron and 85% of the atoms' spin on one O, it has 2 Pt at 1.89 to 1.93 Å, where F had 2 Pt at 1.97 to 2.04 Å.", "At a charge of +1, DD-RSH-CAM leaves a force of 2.2 eV/Å, net of any in the perfect cell, on an atom of a localised state that misses being stable by 0.50 eV, so that state might gain up to some tenths of an eV by relaxing."]}, "run_times": {"this_property": ["Our DFT code, r²SCAN DFPT permittivity and Born charges with their ground state (10 atoms, 5×5×5 k-mesh, further k-points of its own for the field's response): 13 s on 16 vCPUs (AMD EPYC).", "Our DFT code, RPA@r²SCAN dielectric matrix at one q-point with its ground state (10 atoms, 4 k-points, 1,144 empty bands, 150 eV screening cutoff): 32 s on 16 vCPUs (AMD EPYC).", "Our DFT code, DD-RSH-CAM single point (10 atoms, 105 k-points): 53 s on 16 vCPUs (AMD EPYC).", "Our DFT code, DD-RSH-CAM's screened stand-in single point with band energies (10 atoms, 105 k-points, bands at 3 k-points): 77 s on 16 vCPUs (AMD EPYC).", "Our DFT code, r²SCAN single point (10 atoms, 72 k-points): 7 s on 4 vCPUs (AMD EPYC).", "Our DFT code, HSE06 single point with band energies (10 atoms, 105 k-points, bands at 3 k-points): 53 s on 16 vCPUs (AMD EPYC).", "Our DFT code, r²SCAN single point with band energies (10 atoms, 189 k-points, bands at 4 k-points): 26 s on 4 vCPUs (Intel Xeon).", "Our DFT code, r²SCAN DFPT Γ-point phonons, permittivity and Born charges with their ground state (10 atoms, 5×5×5 k-mesh, further k-points of its own for the field's response): 24 s on 16 vCPUs (AMD EPYC).", "pydefect, finite-size charge corrections, 11 runs: 2 to 3 s each on 4 vCPUs (AMD EPYC), summing to 29 s.", "Its runs, timed or not, include those on the perfect crystal, and the semilocal search for the defect's structures."]}}